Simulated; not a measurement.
{"material": "amorphous Al₆₂Si₃₁Hf₇ oxide", "family": "amorphous high-κ oxides", "design": {"base": "Al", "second": "Si", "second_percent": 31, "third": "Hf", "third_percent": 7, "fourth": null, "fourth_percent": 0, "nitrogen": 0}, "nominal_atomic_percent": {"Al": 23.05, "Hf": 2.6, "O": 62.83, "Si": 11.52}, "method": "One cell of this glass, which learned potentials quenched from the melt and DFT then relaxed. One cell's values scatter about the glass's. Springs kept the hot anions from pairing. So fast a quench leaves more disorder than a real glass has, and the composition may really crystallise or unmix. VASP then calculated the cells in r²SCAN+rVV10 at one k-point, without spin. A cell counts as relaxed if no force is over 0.15 eV/Å. A learned potential proposes how the ions follow a strain or a field, and directions in which it slides are pinned. That can leave one cell's modulus a fifth too high. The moduli are Voigt's averages, an upper bound. Neighbours are counted within 1.32 times the cation's usual distance to its three nearest anions, and their means are over the cations. The mean bond length averages each kind of bond's median. The formation energy is from the elements' crystals and molecules, whose runs had their own cutoff and k-meshes, with no correction. The electrons' responses are plain r²SCAN's. The spectrum is of independent electrons on a finer mesh, with the empty bands raised by HSE06's shift. Tauc's line is fitted where α is 30,000 to 200,000 per cm, and no gap is given where it ends well below the cells' lowest transitions. The index is at 633 nm, from ε∞ in a finite field, with that spectrum's dispersion.", "check_against_measurements": {"summary": "Against measurements on dense films and bulk glasses of oxides and oxynitrides, this method's mean error, and its root-mean-square error in a change, were: density 1% low and 5% (45 cases); Young's modulus 18% low and 21% (29 cases); index 1% high and 3% (34 cases); dielectric constant κ 3% low and 37% (76 cases); Tauc gap 13% low and 23% (31 cases, and 1 with no value). Over amorphous materials of all sorts, they were 1% high and 2% for 50 bond lengths, and 1% high and 13% for 53 coordination numbers. No formation energy or thermal conductivity was compared.", "properties": {"density": {"bar": "met", "least_change_taken_as_resolved": "12%"}, "Young's modulus": {"bar": "missed, with an error in a change of 21% (23% among films), against a bar of 11% and 64% for predicting no change", "least_change_taken_as_resolved": "26%"}, "refractive index": {"bar": "missed, with an error in a change of 4.1% among films, against a bar of 3.5% and 19% for predicting no change", "least_change_taken_as_resolved": "7%"}, "dielectric constant κ": {"bar": "missed, with an error in a change of 37% (45% among films), against a bar of 15% and 90% for predicting no change", "least_change_taken_as_resolved": "57%"}, "Tauc gap": {"bar": "missed, with an error in a change of 23%, against a bar of 9% and 39% for predicting no change", "least_change_taken_as_resolved": "26%"}, "mean bond length": {"bar": "missed, with an error in a change of 2.7% among films, against a bar of 2% and 22% for predicting no change", "least_change_taken_as_resolved": "4%"}, "mean coordination number": {"bar": "missed, with an error in a change of 13% (15% among films), against a bar of 10% and 69% for predicting no change", "least_change_taken_as_resolved": "17%"}}}, "atoms_in_the_cell": {"Al": 22, "Hf": 3, "O": 61, "Si": 11}, "density_g_per_cm3": 3.431, "youngs_modulus_gpa": 125.398, "mean_coordination": 4.556, "mean_bond_length_angstrom": 1.804, "formation_energy_ev_per_atom": -3.157, "static_dielectric_constant": 6.735, "refractive_index": 1.639, "tauc_gap_ev": 6.396, "bulk_modulus_gpa": 91.246, "shear_modulus_gpa": 49.332, "electronic_dielectric_constant": 2.647, "hse06_gap_between_levels_at_gamma_ev": 5.258, "failures": [], "structure_from_the_learned_potential": {"cubic_cell_side_angstrom": 10.535, "positions_angstrom": {"Al": [[0.201, 5.838, 10.08], [1.259, 9.609, 3.043], [9.463, 2.954, 3.742], [5.192, 1.875, 0.623], [1.509, 6.759, 7.861], [4.417, 5.493, 3.392], [3.781, 0.356, 5.852], [2.561, 5.539, 5.401], [1.493, 4.412, 2.601], [3.367, 2.511, 4.335], [7.38, 8.874, 8.68], [3.654, 8.365, 4.211], [5.737, 0.847, 8.576], [9.928, 10.373, 7.713], [10.442, 7.122, 1.914], [0.083, 6.576, 4.64], [1.228, 8.802, 5.766], [5.971, 7.587, 2.666], [8.051, 5.777, 4.065], [4.653, 10.339, 2.795], [7.002, 10.059, 0.934], [8.317, 9.17, 6.104]], "Hf": [[8.475, 6.239, 7.466], [3.27, 6.08, 0.531], [9.978, 10.263, 0.563]], "O": [[7.591, 4.562, 7.19], [9.035, 6.373, 5.551], [5.053, 4.105, 7.541], [2.486, 1.7, 5.705], [10.25, 4.196, 10.149], [2.281, 0.653, 8.423], [6.407, 0.363, 2.594], [4.39, 1.78, 9.535], [7.884, 9.578, 4.508], [6.785, 2.1, 7.955], [1.227, 6.846, 6.073], [4.818, 0.459, 7.152], [3.013, 9.286, 5.577], [8.199, 3.219, 1.062], [8.178, 10.186, 7.64], [4.511, 7.304, 10.03], [5.617, 3.417, 1.286], [2.584, 3.17, 8.172], [2.303, 2.628, 2.885], [4.33, 0.996, 4.237], [7.539, 7.139, 9.35], [1.204, 5.207, 4.194], [8.59, 10.268, 1.994], [3.795, 4.727, 9.772], [8.6, 1.483, 3.877], [5.702, 9.453, 9.047], [9.441, 6.582, 3.199], [0.141, 1.133, 6.916], [0.867, 10.513, 4.637], [6.356, 6.196, 3.741], [7.453, 7.943, 7.046], [2.144, 2.241, 0.14], [3.043, 9.415, 10.04], [8.312, 4.14, 3.996], [1.896, 8.556, 7.73], [3.198, 4.82, 2.182], [5.281, 8.832, 3.716], [3.918, 1.098, 1.624], [4.583, 6.732, 2.042], [10.089, 9.033, 6.49], [0.294, 2.688, 4.78], [9.954, 1.625, 0.131], [1.089, 5.879, 1.412], [6.477, 0.93, 10.462], [2.833, 5.522, 7.256], [0.324, 9.829, 9.224], [0.894, 8.116, 4.069], [8.263, 9.528, 10.167], [1.182, 0.491, 1.838], [5.192, 9.418, 1.045], [10.297, 6.254, 8.318], [7.242, 8.043, 1.475], [3.609, 6.667, 4.537], [9.465, 6.843, 0.431], [10.479, 3.42, 2.169], [3.757, 4.203, 4.682], [7.188, 5.609, 1.057], [0.384, 8.765, 1.646], [3.008, 9.381, 2.903], [1.777, 6.561, 9.64], [6.764, 4.173, 9.557]], "Si": [[0.848, 1.395, 5.504], [6.555, 3.65, 8.032], [2.805, 1.964, 9.196], [4.603, 8.871, 10.162], [9.761, 3.122, 0.681], [6.917, 4.071, 0.613], [7.817, 6.939, 0.407], [2.341, 1.589, 1.622], [7.849, 0.207, 3.395], [1.959, 9.68, 8.878], [3.632, 4.42, 8.204]]}}, "structure_relaxed_by_dft": {"cubic_cell_side_angstrom": 10.532, "positions_angstrom": {"Al": [[0.204, 5.851, 10.077], [1.259, 9.609, 3.041], [9.469, 2.964, 3.744], [5.197, 1.866, 0.615], [1.499, 6.76, 7.858], [4.41, 5.494, 3.396], [3.791, 0.345, 5.847], [2.551, 5.539, 5.405], [1.496, 4.409, 2.609], [3.375, 2.508, 4.339], [7.374, 8.867, 8.675], [3.657, 8.362, 4.214], [5.747, 0.846, 8.57], [9.919, 10.371, 7.722], [10.451, 7.125, 1.929], [0.072, 6.57, 4.643], [1.219, 8.793, 5.759], [5.961, 7.587, 2.659], [8.043, 5.789, 4.071], [4.653, 10.333, 2.786], [7.007, 10.051, 0.926], [8.308, 9.165, 6.104]], "Hf": [[8.462, 6.248, 7.47], [3.257, 6.079, 0.539], [9.983, 10.251, 0.567]], "O": [[7.577, 4.577, 7.171], [9.023, 6.4, 5.553], [5.041, 4.111, 7.538], [2.495, 1.686, 5.705], [10.274, 4.201, 10.151], [2.284, 0.644, 8.431], [6.406, 0.363, 2.586], [4.392, 1.778, 9.528], [7.883, 9.584, 4.509], [6.786, 2.104, 7.943], [1.221, 6.854, 6.067], [4.828, 0.443, 7.148], [3.009, 9.281, 5.58], [8.207, 3.225, 1.05], [8.17, 10.185, 7.642], [4.518, 7.285, 10.032], [5.622, 3.406, 1.285], [2.577, 3.166, 8.163], [2.312, 2.625, 2.89], [4.329, 0.988, 4.23], [7.551, 7.131, 9.344], [1.196, 5.204, 4.198], [8.593, 10.26, 1.993], [3.775, 4.715, 9.78], [8.597, 1.498, 3.861], [5.698, 9.443, 9.049], [9.431, 6.581, 3.196], [0.148, 1.125, 6.922], [0.866, 10.505, 4.636], [6.343, 6.191, 3.732], [7.435, 7.945, 7.042], [2.144, 2.249, 0.143], [3.037, 9.395, 10.047], [8.33, 4.158, 4.002], [1.89, 8.552, 7.722], [3.2, 4.811, 2.178], [5.28, 8.831, 3.717], [3.919, 1.088, 1.612], [4.554, 6.756, 2.052], [10.08, 9.034, 6.491], [0.298, 2.685, 4.783], [9.967, 1.619, 0.136], [1.098, 5.881, 1.419], [6.48, 0.922, 10.447], [2.815, 5.524, 7.26], [0.32, 9.821, 9.224], [0.883, 8.109, 4.055], [8.265, 9.509, 10.163], [1.182, 0.493, 1.841], [5.192, 9.411, 1.049], [10.288, 6.264, 8.314], [7.237, 8.046, 1.476], [3.596, 6.666, 4.538], [9.473, 6.846, 0.443], [10.488, 3.415, 2.173], [3.749, 4.204, 4.68], [7.188, 5.61, 1.053], [0.398, 8.764, 1.64], [3.011, 9.384, 2.909], [1.777, 6.576, 9.639], [6.76, 4.179, 9.546]], "Si": [[0.853, 1.391, 5.506], [6.549, 3.657, 8.018], [2.804, 1.964, 9.194], [4.603, 8.856, 10.164], [9.773, 3.122, 0.678], [6.918, 4.072, 0.605], [7.827, 6.942, 0.411], [2.346, 1.59, 1.622], [7.848, 0.215, 3.391], [1.957, 9.667, 8.881], [3.619, 4.423, 8.206]]}}, "run_times": ["melt and quench on the learned potential PET-MAD-S 1.6 (with VASP's single points, to correct its pressure), 6 runs (97 to 102 atoms): 2,826 to 8,153 s each on 4 vCPUs (AMD EPYC, Intel Xeon).", "r²SCAN+rVV10 relaxation in VASP, 6 runs (97 to 102 atoms): 194 to 546 s each on 16 vCPUs (AMD EPYC, Intel Xeon).", "r²SCAN response to a field in VASP, 4 runs (97 to 102 atoms): 421 to 845 s each on 16 vCPUs (AMD EPYC, Intel Xeon).", "r²SCAN response to a field in VASP (again, by damped steps, as the Born charges had missed their sum rule) (97 atoms): 847 s on 16 vCPUs (AMD EPYC).", "r²SCAN+rVV10 force constants in VASP, 4 runs (97 to 102 atoms): 328 to 511 s each on 16 vCPUs (AMD EPYC).", "r²SCAN+rVV10 elastic constants in VASP, 6 runs (97 to 102 atoms): 535 to 1,375 s each on 16 vCPUs (AMD EPYC, Intel Xeon).", "HSE06 levels in VASP, 4 runs (97 to 102 atoms): 68 to 185 s each on 16 vCPUs (AMD EPYC, Intel Xeon).", "r²SCAN optical spectrum in VASP, 4 runs (97 to 102 atoms): 282 to 601 s each on 16 vCPUs (AMD EPYC, Intel Xeon)."]}